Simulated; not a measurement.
{"formula": "Ti2Fe3Zn", "space_group": "P6_3/mmc", "property": "optical response and colour of a metal", "method": {"name": "r²SCAN", "program": "dft", "known_error": "In our tests on 21 metals, its reflectance near 633 nm missed the measured one by 4 percentage points in the median, but by 19 to 28 in copper, TiN and AuAl₂, and in an earlier test by 38 in VN."}, "notes": ["The spectrum is that of independent particles, without local fields or spin–orbit coupling. The free electrons' damping isn't calculated, but taken as 0.1 eV. The transitions between bands are smeared by 0.1 eV, and their lifetimes, which would smooth peaks and dips, are left out.", "A reflectance is a flat surface's at normal incidence, and the colour is that of its mirror reflection in daylight. They and ε are means over polarisations. The film is free-standing and has that mean ε, and the sunlight is AM1.5G. The sphere is far smaller than the wavelength, and a value for a range is a mean over photon energy.", "These are the figures of the magnetic order that is given, and can change much with that order. The plasma energy and colour can be far off if the moments are false.", "The lowest plasmon is taken as the first energy at which ε₁ rises through zero with an ε₂ under 2, or under 5 if that zero is sharp. The strongest peak of energy loss can lie far higher. Over 8 eV ε₁ often grazes zero, so the plasmon can be many eV wide, and another zero could have counted. Its energy hasn't been tested against measurement.", "The remaining notes are on the crystal's structure and ground state.", "r²SCAN puts the magnetic metals Cr, Fe and Co too low in energy beside many of their compounds, so one that has been made can seem unstable, most of all where that element is among its competing phases.", "r²SCAN can give a metal moments that are too large, or that the real one lacks, and can choose the wrong order."], "structure": {"cell": {"a": 4.812, "c": 8.029}, "sites": [["Ti", "4f", "1/3", "2/3", 0.0661], ["Fe", "6h", 0.8289, 0.6578, 0.25], ["Zn", "2a", 0, 0, 0]], "relaxed_in": "r²SCAN", "starting_structure": "a calculated one from the Open Quantum Materials Database"}, "values": {"unscreened_plasma_energy_of_free_electrons_eV": 3.55, "least_unscreened_plasma_energy_over_polarisations_eV": 3.16, "polarisation_of_plasmon_and_onset": "along c", "lowest_plasmon_eV": 15.03, "interband_onset_eV": null, "reflectance_percent": {"450 nm": 56, "550 nm": 58, "633 nm": 58, "650 nm": 58}, "permittivity_at_633_nm": {"ε1": -0.91, "ε2": 26}, "interband_ε2": {"0.5 eV": 68, "0.75 eV": 50, "1 eV": 38, "1.25 eV": 38, "1.5 eV": 34, "2 eV": 25, "3 eV": 17, "5 eV": 5.9}, "plasmonic_quality_−ε1/ε2_at_633_nm": 0.04, "colour_CIELAB": {"L*": 81, "a*": -1, "b*": 1, "C*": 2}, "sunlight_absorbed_by_an_opaque_piece_percent": 39, "daylight_through_a_10_nm_film_percent": 18, "width_of_hyperbolic_range_eV": 0.0, "absorption_of_a_small_sphere_in_water_um2_per_um3": {"400 to 700 nm": 13, "700 to 1350 nm": 4.2}, "mean_interband_ε2_from_800_to_2500_nm": 43}, "ground_state": {"method": "r²SCAN", "program": "dft", "energy_above_hull_meV_per_atom": 67, "magnetic_order": "ferrimagnetic"}, "notes_on_the_results": {"notes": ["The free electrons' plasma energy is 3.55 eV (3.2 across c and 4.2 along c). The plasmon is given for light polarised along c, where the crystal conducts best. That polarisation's ε₁ first rises through zero at 1.84 eV, but with an ε₂ of 20 that is too damped to count as a plasmon. The lowest zero that is sharp, or has little loss, is the plasmon at 15.03 eV.", "For light polarised along c, the ε₂ of the transitions between bands is already over 1 at 0.3 eV, the lowest energy that is looked at, so no onset is given. A clear window, in which it stays under 1 just above the plasmon, is looked for only where the plasmon lies under 5 eV.", "At 633 nm, by axis, ε is −2.5 + 28i across c and 2.3 + 22i along c. Depending on the polarisation, it reflects 60% across c and 53% along c, a contrast of 7 points.", "The absorption of a small sphere of it in water has no strong, clear peak between 0.5 and 5 eV, but rises to 88 μm² per μm³ by 5 eV. The sphere's plasmon needs ε₁ near −3.5 and a small ε₂.", "From 0.92 eV to 1.58 eV, ε₁ is negative for one polarisation and positive for another, and that is the widest of several such stretches. But to count as hyperbolic it has to be larger in size than ε₂ in both, and no such range is 0.05 eV wide. Within that stretch it comes nearest at 1.32 eV, where ε is 4.4 + 40i across c and −3.7 + 34i along c."]}, "run_times": {"this_property": ["r²SCAN single point with independent-particle optics (12 atoms, 600 k-points, 190 bands, k·p interpolation between the k-points, spin-polarised): 56 s on 16 vCPUs (AMD EPYC)."]}}